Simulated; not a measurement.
{"film": "amorphous silicon oxycarbide with 9% C and no H", "guest": "Na", "charge": "+1", "method": "Plane-wave PAW DFT in our DFT code, at Γ, in fixed periodic cells with one added atom of the guest. Many starts were proposed by a learned potential, and r²SCAN found every structure here, with a cutoff of 330 eV, coarse grids and a held total spin. Energies are single points at those structures, with a free spin and the program's search for lower electronic states, in r²SCAN, r²SCAN+rVV10 and PBEsol at 570 eV, and in HSE06 and DD-PBE0 at 510 eV. (The cutoffs are smooth, and the program's warnings quote their upper ends, 10% higher.) Another method may prefer another site, spin or path than r²SCAN's. DD-PBE0 is PBE0 with 1/ε∞ of exact exchange, here 0.39. A full shell with a wide gap was tested for a magnetic state only in r²SCAN. There is no spin–orbit coupling, and no thermal or zero-point term. A cell's highest filled and lowest empty Kohn–Sham levels are given where they lie at the guest, shifted for its images, which can put them outside the gap.", "cells": "The film is modelled by 5 periodic cells, with no surface, which were chosen from 12 for a low energy and a wide gap. Each was built from chosen groups, with no dangling bond, by Wooten, Winer and Weaire's bond switching on our own rough springs, at a chosen 2.3 g/cm³, so its chemistry is assumed, and a deposited film has more defects. The learned potential PET-MAD-S 1.6 then relaxed each, with or without a brief anneal, and kept whichever of 50 or more local disturbances lowered it, and r²SCAN+rVV10 relaxed it to zero stress. This record uses 3 of them.", "check_against_measurements": "This film and charge haven't been checked. In the method's main check, which it missed, singly charged ions' barriers in SiO₂ and As₂Se₃ were about a quarter too low. Six looser comparisons were from 56% too low to 31% too high, and four disputed or doubtful measurements were missed by factors of 2 to 9.", "known_errors": "Cells' barriers scatter by a median 21% of their mean. A missed chain leaves a barrier too high, and a missed site too low. Searched twice as hard from another seed, 11 barriers under 2.8 eV moved by a mean of 7% (37% at worst). Higher ones are usually too high: 11 moved by a mean of 12% (39% at worst), mostly downwards. The RPA, at r²SCAN's structures, differed from 113 full shells' barriers by a mean of 4%, and VASP's r²SCAN from 14 barriers by 1%. In cells four times as large, 9 barriers at charge +1 moved by a mean of 1.4%, and 3 other saddles weren't found again. Real films have rarer and deeper traps, and other defects, than a few small cells do.", "film_alone": {"atoms_in_a_cell": {"Si": 42, "C": 10, "O": 64}, "density_g_per_cm3": 2.38, "r²SCAN_permittivity_at_Γ_as_a_median_of_three_cells": {"static": 4.67, "optical": 2.57}, "gap_at_Γ_eV": {"r²SCAN": 5.34, "r²SCAN+rVV10": 5.29, "PBEsol": 4.69, "HSE06": 6.15, "DD-PBE0": 8.11}}, "definitions": "A cell's barrier is the highest top on the lowest chain of hops found that takes the guest from its lowest site to a site at least 10 Å away, and counts from the lowest site. The search, in r²SCAN, pulled the guest from the low sites in many directions, ran elastic bands between some of them, converged the saddles that mattered, and relaxed to both sides of each. The other methods were run only at the first site and r²SCAN's one or two highest tops, so they can miss their own highest. It's that atom's own barrier, with no field and no other defect. The charge is the whole cell's, and the barrier has no correction for its images. The film's strain energy is that of its atoms as they stand, with the guest taken away, over the untouched film. Its lasting change compares the last site with the first, each emptied and relaxed. Two of the film's atoms count as bonded up to 0.33 Å over their covalent radii's sum, unless both are Si, Ge, B or P and they share two or more N, O or C neighbours. A bond is listed as broken or made only if their distance also changes by over 0.5 Å, and a metal's contacts with metals, Si or Ge aren't listed.", "this_charge's_mean_energy_over_the_stablest_at_mid-gap_eV": {"r²SCAN": 0.0, "HSE06": 0.0}, "mean_barrier_eV": {"r²SCAN": 0.6, "r²SCAN+rVV10": 0.63, "PBEsol": 0.56, "HSE06": 0.57, "DD-PBE0": 0.59}, "methods_spread_percent_of_r²SCAN's": 12, "methods_agree_on_the_cells'_order": true, "rates": {"about": "log₁₀ of the rate a second of such a move, from each method's mean barrier, with an assumed prefactor of 10¹³ a second, no field, and the film and the charge unchanged. An error of 0.2 eV is 1.5 powers of ten at 400 °C.", "100 °C": {"r²SCAN": 4.9, "r²SCAN+rVV10": 4.5, "PBEsol": 5.4, "HSE06": 5.3, "DD-PBE0": 5.0, "r²SCAN's_slowest_and_fastest_cells": [3.2, 5.7]}, "400 °C": {"r²SCAN": 8.5, "r²SCAN+rVV10": 8.3, "PBEsol": 8.8, "HSE06": 8.7, "DD-PBE0": 8.6, "r²SCAN's_slowest_and_fastest_cells": [7.5, 9.0]}}, "by_cell": {"cell 1": {"search": "207 pulls and 6 bands met 23 sites and 6 converged saddles, in 4,894 force calls, of which the last 3,554 gained little or nothing.", "barrier_eV": {"r²SCAN": 0.73, "r²SCAN+rVV10": 0.74, "PBEsol": 0.68, "HSE06": 0.7, "DD-PBE0": 0.73, "RPA on r²SCAN's orbitals, at Γ only, with a screening cutoff of 400 eV": 0.74}, "r²SCAN": {"lowest_site": {"film's_bonds_changed": "none", "neighbours_Å": "O 2.35, O 2.37, O 2.37, O 2.69, O 2.83, O 2.89", "guest's_Bader_charge_e": 0.92, "cell's_moment_μB": 0, "film's_strain_energy_eV": 0.29, "atoms_within_3.6_Å_of_the_guest_xyz": "O 2.03 -0.45 1.11; O 0.87 1.91 -1.09; O -2.07 -1.15 -0.10; O 1.10 -2.45 -0.03; O -1.39 0.19 -2.47; O 2.06 -0.20 -2.02; O -2.80 1.26 -0.55; Si 1.60 1.31 -2.43; Si 2.51 -1.96 0.63; Si -3.33 -0.14 0.12; Si -2.08 -2.72 -0.47; O -0.99 -2.89 -1.64; Si 0.52 -3.27 -1.32; Si -2.52 1.38 -2.14"}, "highest_top": {"distance_from_the_lowest_site_Å": 10.4, "film's_bonds_changed_since_then": "none", "neighbours_Å": "O 2.40, O 2.46, O 2.59", "guest's_Bader_charge_e": 0.94, "cell's_moment_μB": 0, "film's_strain_energy_eV": 0.29, "atoms_within_3.6_Å_of_the_guest_xyz": "O 1.37 -1.95 -0.27; O 1.74 0.56 1.65; O 0.10 2.39 0.98; Si 1.65 2.17 1.32; Si 0.57 -3.03 -1.25; O 0.74 -2.31 2.33; Si 1.88 -2.54 1.21; O 0.01 -2.26 -2.53; O -0.74 -3.32 -0.33; O 2.42 2.45 -0.04; Si -0.98 2.71 2.14"}, "hops": [{"top_eV": 0.67, "neighbours_at_the_top_Å": "O 2.42, O 2.60, O 2.63", "next_site_eV": 0.31, "neighbours_there_Å": "O 2.41, O 2.45, O 2.68, O 2.74", "guest_moves_Å": 8.1, "film's_largest_move_Å": 0.2}, {"top_eV": 0.73, "neighbours_at_the_top_Å": "O 2.40, O 2.46, O 2.59", "next_site_eV": 0.5, "neighbours_there_Å": "O 2.34, O 2.34, O 2.55, O 2.73", "guest_moves_Å": 4.9, "film's_largest_move_Å": 0.2, "lesser_sites_passed": 2}], "film's_bonds_changed_at_the_end": "none", "lasting_change_in_the_film_eV": 0.0}}, "cell 2": {"search": "101 pulls and 12 bands met 24 sites and 9 converged saddles, in 3,225 force calls, until nothing was left to try.", "barrier_eV": {"r²SCAN": 0.54, "r²SCAN+rVV10": 0.57, "PBEsol": 0.5, "HSE06": 0.49, "DD-PBE0": 0.51}, "r²SCAN": {"lowest_site": {"film's_bonds_changed": "none", "neighbours_Å": "O 2.43, O 2.44, O 2.47, O 2.51, O 2.64", "guest's_Bader_charge_e": 0.92, "cell's_moment_μB": 0, "film's_strain_energy_eV": 0.33, "atoms_within_3.6_Å_of_the_guest_xyz": "O -0.66 -1.27 -1.96; O 1.95 -1.01 1.06; O 0.53 1.93 -1.45; O -0.29 -2.48 0.27; O 1.03 1.08 2.18; O 1.96 -1.74 -1.36; Si -0.66 -2.77 -1.31; Si 2.28 0.04 2.27; O -1.03 3.10 0.24; O -1.48 1.64 2.42; Si 2.91 -1.63 -0.07; Si 2.12 1.78 -1.92; O 2.87 1.77 -0.48; Si -0.19 1.12 3.27; Si -0.53 3.19 -1.32"}, "highest_top": {"distance_from_the_lowest_site_Å": 9.2, "film's_bonds_changed_since_then": "none", "neighbours_Å": "O 2.28, O 2.52, O 2.72", "guest's_Bader_charge_e": 0.94, "cell's_moment_μB": 0, "film's_strain_energy_eV": 0.28, "atoms_within_3.6_Å_of_the_guest_xyz": "O 0.93 0.33 -2.06; O -0.84 -1.98 -1.31; O 1.65 -2.03 -0.73; Si 0.29 -2.88 -0.53; O 2.90 0.98 -0.36; O -0.10 -2.98 1.05; Si 2.26 1.26 -1.85; O -1.00 2.17 -2.69"}, "hops": [{"top_eV": 0.41, "neighbours_at_the_top_Å": "O 2.36, O 2.49, O 2.63", "next_site_eV": 0.16, "neighbours_there_Å": "O 2.41, O 2.43, O 2.46, O 2.86", "guest_moves_Å": 4.8, "film's_largest_move_Å": 0.1}, {"top_eV": 0.53, "neighbours_at_the_top_Å": "O 2.32", "next_site_eV": 0.29, "neighbours_there_Å": "O 2.29, O 2.41, O 2.55", "guest_moves_Å": 5.0, "film's_largest_move_Å": 0.1, "lesser_sites_passed": 1}, {"top_eV": 0.54, "neighbours_at_the_top_Å": "O 2.28, O 2.52, O 2.72", "next_site_eV": 0.47, "neighbours_there_Å": "O 2.27, O 2.53, O 2.61", "guest_moves_Å": 4.3, "film's_largest_move_Å": 0.1}], "film's_bonds_changed_at_the_end": "none", "lasting_change_in_the_film_eV": 0.0}}, "cell 3": {"search": "144 pulls and 12 bands met 21 sites and 15 converged saddles, in 3,955 force calls, of which the last 3,561 gained little or nothing.", "barrier_eV": {"r²SCAN": 0.55, "r²SCAN+rVV10": 0.57, "PBEsol": 0.52, "HSE06": 0.51, "DD-PBE0": 0.52}, "r²SCAN": {"lowest_site": {"film's_bonds_changed": "none", "neighbours_Å": "O 2.45, O 2.60, O 2.65, O 2.70, O 2.83", "guest's_Bader_charge_e": 0.93, "cell's_moment_μB": 0, "film's_strain_energy_eV": 0.28, "atoms_within_3.6_Å_of_the_guest_xyz": "O -0.10 0.82 -2.30; O -1.89 1.54 0.90; O -2.00 -0.99 -1.41; O 2.04 1.23 -1.27; O 2.09 1.39 1.30; O -0.68 2.76 -0.74; O -0.73 -1.11 2.89; Si 2.44 2.23 -0.05; Si -2.22 2.43 -0.45; O 2.49 -1.28 -1.82; Si 1.43 1.19 -2.79; O 0.12 -2.04 -2.68; Si -1.40 -1.50 -2.89"}, "highest_top": {"distance_from_the_lowest_site_Å": 6.9, "film's_bonds_changed_since_then": "none", "neighbours_Å": "O 2.42, O 2.48, O 2.67", "guest's_Bader_charge_e": 0.95, "cell's_moment_μB": 0, "film's_strain_energy_eV": 0.28, "atoms_within_3.6_Å_of_the_guest_xyz": "O 0.53 0.95 2.16; O 2.30 0.87 0.31; O 1.25 1.24 -2.00; Si 2.00 1.59 1.75; Si 2.62 1.57 -1.15; O -1.22 2.29 -2.32; O -0.67 3.51 0.03; O -3.39 0.53 1.01"}, "hops": [{"top_eV": 0.53, "neighbours_at_the_top_Å": "O 2.35, O 2.65, O 2.69", "next_site_eV": 0.35, "neighbours_there_Å": "O 2.38, O 2.49, O 2.62, O 2.88, O 2.89", "guest_moves_Å": 7.8, "film's_largest_move_Å": 0.1, "lesser_sites_passed": 3}, {"top_eV": 0.55, "neighbours_at_the_top_Å": "O 2.42, O 2.48, O 2.67", "next_site_eV": 0.1, "neighbours_there_Å": "O 2.34, O 2.41, O 2.41, O 2.54", "guest_moves_Å": 4.3, "film's_largest_move_Å": 0.1}, {"top_eV": 0.39, "neighbours_at_the_top_Å": "O 2.38, O 2.44", "next_site_eV": 0.02, "neighbours_there_Å": "O 2.44, O 2.59, O 2.68, O 2.81", "guest_moves_Å": 5.3, "film's_largest_move_Å": 0.1}], "film's_bonds_changed_at_the_end": "none", "lasting_change_in_the_film_eV": 0.0}}}, "run_times": ["further relaxations at one charge, in r²SCAN at the searches' cutoff, in our DFT code, 3 runs (117 atoms): 746 to 999 s each on 8 vCPUs (AMD EPYC).", "a stretch of the search for hops, in r²SCAN at the searches' cutoff, in our DFT code, 6 runs (117 atoms): 27 to 7,380 s each on 8 vCPUs (AMD EPYC, Intel Xeon).", "single points in r²SCAN, with the search for lower states, in our DFT code, 6 runs (116 to 117 atoms): 131 to 604 s each on 8 vCPUs (AMD EPYC, Intel Xeon).", "single points in r²SCAN, then r²SCAN+rVV10, then PBEsol, with the search for lower states, in our DFT code, 9 runs (117 atoms): 78 to 160 s each on 8 vCPUs (AMD EPYC, Intel Xeon).", "single points in HSE06, then DD-PBE0, with the search for lower states, in our DFT code, 9 runs (117 atoms): 13 to 23 s each on one H200.", "relaxations of the film with the guest taken out, in r²SCAN at the searches' cutoff, in our DFT code, 3 runs (116 atoms): 129 to 187 s each on 4 vCPUs (AMD EPYC).", "single point with r²SCAN, then the RPA, in our DFT code, 3 runs (117 atoms): 40 to 53 s each on one H200."]}